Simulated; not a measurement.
{"formula": "K4CePa3O12", "space_group": "Im-3m", "property": "relaxed structure and formation energy", "method": {"name": "r²SCAN", "program": "dft", "known_error": "On compounds of Pa to Cm in our tests, with or without rVV10, it missed over 50 measured formation enthalpies by 0.07 to 0.08 eV per atom and 147 volumes by 2.2% on average. Its competing phases and elements may have used any of our builds. Put on one zero, their energies agreed within 0.13 meV per atom in nine of ten, but about one magnetic run in fifty ended in another state."}, "notes": ["A learned potential took the relaxation's first steps, and DFT finished it. No distortion of lower symmetry was looked for, except any that an order of spins or orbitals brings, so the crystal may be unstable against one.", "The values with spin–orbit coupling rest on a further run, with no atom moved. All the others leave it out. With Pa to Cm we haven't tested the coupling's effect on the formation energy against measurement, and it can differ much between functionals and between programs.", "The hull is built from a list of measured and predicted phases of these elements, in the same method. Most of those were relaxed by a learned potential and then loosely by DFT, which in a few left the potential's cell as it was.", "In our tests the cohesive energies of Th to Cm missed by up to 1 eV per atom.", "The states at the Fermi level are averaged over about 0.1 eV.", "A label such as O1 counts that element's sites, in the structure's order.", "The formation energy is relative to bcc K, fcc Ce, tetragonal Pa and O₂ molecules.", "Our list of phases has no other structure of this formula, so none was compared.", "Few compounds of Pa have been made, so a missing competing phase is likelier than usual.", "r²SCAN leaves the 4f electron of trivalent Ce at the Fermi level, which can make an insulator a metal. A partly filled 4f shell has several states in r²SCAN, and a calculation can end in one that is up to 0.1 eV per atom above the lowest.", "Protactinium has no stable isotope, so this crystal is radioactive."], "caution": "Some of these results are doubtful; see the notes after them.", "structure": {"cell": {"a": 8.719}, "sites": [["K", "8c", 0.25, 0.25, 0.25], ["Ce", "2a", 0, 0, 0], ["Pa", "6b", 0, 0.5, 0.5], ["O", "12d", 0.25, 0, 0.5], ["O", "12e", 0.2565, 0, 0]], "relaxed_in": "r²SCAN", "before_relaxation": {"source": "a calculated one from the Alexandria database", "space_group": "Im-3m", "cell": {"a": 8.777}, "sites": [["K", "8c", 0.25, 0.25, 0.25], ["Ce", "2a", 0, 0, 0], ["Pa", "6b", 0, 0.5, 0.5], ["O", "12d", 0.25, 0, 0.5], ["O", "12e", 0.2568, 0, 0]]}}, "values": {"formation_energy_eV_per_atom": -3.16, "energy_above_hull_meV_per_atom": 49, "cohesive_energy_eV_per_atom": 6.19, "band_gap_eV": 0.0, "states_at_fermi_level_per_eV_per_atom": 0.41, "unenhanced_sommerfeld_coefficient_mJ_per_K2_per_mol_of_atoms": 0.96, "density_g_per_cm3": 5.92, "volume_Å3_per_atom": 16.57, "magnetic_order": "none", "formation_energy_with_spin_orbit_eV_per_atom": -3.195, "band_gap_with_spin_orbit_eV": 0.0, "dimensions_of_bonding": 3, "is_polar": false, "nearest_neighbours_Å": {"Pa–O": 2.12, "Ce–O": 2.24, "K–O": 3.08}, "neighbours": {"K": "12 O at 3.08 Å [KO₁₂ cuboctahedron]", "Ce": "6 O at 2.24 Å [CeO₆ octahedron]", "Pa": "6 O (2 at 2.12 and 4 at 2.18 Å) [PaO₆ octahedron]", "O1": "2 Pa at 2.18 Å (180° apart) and 4 K at 3.08 Å", "O2": "1 Pa at 2.12 Å, 1 Ce at 2.24 Å and 4 K at 3.08 Å"}, "shortest_distances_of_other_pairs_Å": {"K–Ce": 3.78, "K–Pa": 3.78}, "lowest_mixture_of_other_formulas": [{"formula": "KPaO3", "space_group": "Pm-3m", "share_of_atoms": 0.75, "formation_energy_eV_per_atom": -3.368, "structure_is_from": "the Materials Project"}, {"formula": "CeO2", "space_group": "Fm-3m", "share_of_atoms": 0.1, "formation_energy_eV_per_atom": -3.718, "structure_is_from": "the Materials Project"}, {"formula": "K2CeO3", "space_group": "C2/m", "share_of_atoms": 0.1, "formation_energy_eV_per_atom": -2.642, "structure_is_by_analogy": true}, {"formula": "KO2", "space_group": "P2_1/c", "share_of_atoms": 0.05, "formation_energy_eV_per_atom": -0.941, "structure_is_from": "the Materials Project"}], "energy_above_that_mixture_meV_per_atom": 49}, "notes_on_the_results": {"notes": ["Through its 6 O, Ce shares corners with 6 Pa. Through its 6 O, Pa shares corners with 2 Ce and 4 Pa (Pa–O–Pa 180°). That count leaves out K.", "The relaxation ended with a net 0.43 μB in its cell of 20 atoms, which counts as only a trace, so the final run had no spin.", "Its Fermi level lies about 0.2 eV below a gap of about 2.2 eV, with 1 hole between them for every 20 atoms. A functional without exact exchange, or a high symmetry, can spread out a carrier that the real crystal traps."]}, "run_times": {"relaxation_and_ground_state": ["The learned potential PET-MAD, first guess at the structure, which DFT may not use (20 atoms): 11 s on 4 vCPUs (AMD EPYC).", "r²SCAN single point, 4 runs (20 atoms): from 15 s (4×4×4 k-mesh, light settings) to 35 s (7×7×7 k-mesh) on 4 vCPUs (Intel Xeon), summing to 1.7 min.", "r²SCAN relaxation (20 atoms, 5×5×5 k-mesh, spin-polarised, 5 steps): 18 s on 16 vCPUs (Intel Xeon).", "r²SCAN single point with band energies (20 atoms, 6×6×6 k-mesh, bands at 47 k-points): 17 s on 16 vCPUs (Intel Xeon).", "r²SCAN single point with density of states (20 atoms, 4×4×4 k-mesh, 8×8×8 k-mesh for the density of states): 12 s on 16 vCPUs (Intel Xeon).", "r²SCAN+SOC single point with density of states (20 atoms, 4×4×4 k-mesh, 8×8×8 k-mesh for the density of states): 24 s on 16 vCPUs (Intel Xeon).", "Together these used 26 vCPU-minutes."]}}